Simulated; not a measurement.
{"formula": "C6H12Cl6N8O2P6", "space_group": "P-1", "property": "relaxed structure and formation energy", "method": {"name": "r²SCAN+rVV10", "program": "dft", "known_error": "On molecular and organic crystals with hydrogen in our tests, none with a Hubbard U, it put 14 formation energies 0.1 eV per atom below their measured enthalpies, and made volumes 5% too small, on average. Its competing phases and elements may have used any of our builds. Put on one zero, their energies agreed within 0.13 meV per atom in nine of ten, but about one magnetic run in fifty ended in another state."}, "notes": ["The hull is built from a list of measured and predicted phases of these elements, in the same method. Most of those were relaxed by a learned potential and then loosely by DFT, which in a few left the potential's cell as it was.", "The formation energy leaves out zero-point energy, which matters with so much hydrogen.", "The cohesive energy is relative to free atoms, and not to free molecules.", "An organic compound can lie far above the hull and still keep, since its bonds change only over high barriers.", "The groups are judged by their atoms' distances, and leave out bonds to metals.", "A label such as C1 counts that element's sites, in the structure's order.", "The formation energy is relative to graphite, H₂ molecules, black P (measured enthalpies usually start from red P or else from white P, which lies higher), O₂ molecules, N₂ molecules and Cl₂ molecules.", "Our list of phases has no other structure of this formula, so none was compared.", "In a crystal of molecules, the gap in r²SCAN+rVV10 was typically 35 to 45% narrower than by G₀W₀ in our tests."], "structure": {"cell": {"a": 8.016, "b": 8.458, "c": 9.208, "alpha": 104.46, "beta": 100.44, "gamma": 116.2}, "sites": [["C", "2i", 0.0428, 0.2194, 0.4243], ["C", "2i", 0.1095, 0.8701, 0.7412], ["C", "2i", 0.2437, 0.788, 0.748], ["H", "2i", 0.0729, 0.118, 0.4588], ["H", "2i", 0.0319, 0.8421, 0.8257], ["H", "2i", 0.1805, 0.3378, 0.4326], ["H", "2i", 0.1607, 0.6339, 0.711], ["H", "2i", 0.2004, 0.0241, 0.7778], ["H", "2i", 0.3461, 0.8462, 0.8685], ["P", "2i", 0.2337, 0.7775, 0.4505], ["P", "2i", 0.3261, 0.6248, 0.1951], ["P", "2i", 0.4036, 0.9902, 0.2764], ["O", "2i", 0.0171, 0.6926, 0.4533], ["N", "2i", 0.2361, 0.6054, 0.3323], ["N", "2i", 0.3054, 0.9648, 0.4092], ["N", "2i", 0.361, 0.8379, 0.6406], ["N", "2i", 0.3817, 0.8068, 0.1514], ["Cl", "2i", 0.1414, 0.3909, 0.9968], ["Cl", "2i", 0.2864, 0.0979, 0.1444], ["Cl", "2i", 0.4355, 0.4057, 0.7602]], "relaxed_in": "r²SCAN+rVV10", "before_relaxation": {"source": "a measured one from the Crystallography Open Database", "space_group": "P-1", "cell": {"a": 8.075, "b": 8.42, "c": 9.289, "alpha": 104.35, "beta": 101.58, "gamma": 114.83}, "sites": [["C", "2i", 0.0288, 0.2196, 0.4227], ["C", "2i", 0.1216, 0.8632, 0.7417], ["C", "2i", 0.2586, 0.7837, 0.7455], ["H", "2i", 0.0492, 0.1189, 0.445], ["H", "2i", 0.0543, 0.8352, 0.8179], ["H", "2i", 0.1541, 0.3171, 0.4255], ["H", "2i", 0.1835, 0.6445, 0.7094], ["H", "2i", 0.1975, 0.002, 0.775], ["H", "2i", 0.3493, 0.8337, 0.8552], ["P", "2i", 0.2416, 0.7796, 0.451], ["P", "2i", 0.3301, 0.6292, 0.1964], ["P", "2i", 0.3986, 0.9912, 0.2784], ["O", "2i", 0.0302, 0.696, 0.4539], ["N", "2i", 0.2453, 0.6092, 0.3328], ["N", "2i", 0.3061, 0.9656, 0.4109], ["N", "2i", 0.3711, 0.8386, 0.6391], ["N", "2i", 0.3779, 0.8095, 0.1533], ["Cl", "2i", 0.1505, 0.3996, 1], ["Cl", "2i", 0.2758, 0.0978, 0.15], ["Cl", "2i", 0.4331, 0.4007, 0.7605]]}}, "values": {"formation_energy_eV_per_atom": -0.503, "energy_above_hull_meV_per_atom": 159, "cohesive_energy_eV_per_atom": 4.19, "band_gap_eV": 4.49, "gap_is_direct": false, "least_direct_gap_eV": 4.53, "density_g_per_cm3": 2.04, "volume_Å3_per_atom": 12.78, "magnetic_order": "none", "covalent_groups_of_non_metals_per_formula_unit": {"C6H12Cl6N8O2P6": 1}, "dimensions_of_bonding": 0, "is_polar": false, "nearest_neighbours_Å": {"C–H": 1.09, "C–O": 1.47, "C–N": 1.5, "P–N": 1.57, "P–O": 1.57, "P–Cl": 2.02}, "neighbours": {"C1": "2 H at 1.09 Å (109° apart), 1 O at 1.47 Å and 1 C at 1.52 Å (O–C–C 112°)", "C2": "2 H at 1.09 Å (108° apart) and 2 C at 1.52 Å (C–C–C 111°)", "C3": "2 H at 1.09 Å (108° apart), 1 N at 1.50 Å and 1 C at 1.52 Å (N–C–C 109°)", "H1, H2, H3, H4, H5 and H6": "1 C at 1.09 Å", "P1": "1 O at 1.57 Å and 3 N (2 at 1.60 and 1 at 1.68 Å)", "P2": "2 N at 1.57 and 1.58 Å (119° apart) and 2 Cl at 2.02 Å", "P3": "3 N (1 at 1.58, 1 at 1.60 and 1 at 1.66 Å) and 1 Cl at 2.02 Å", "O": "1 C at 1.47 Å and 1 P at 1.57 Å (C–O–P 124°)", "N1, N2 and N4": "2 P at 1.57 to 1.60 Å (119 to 122° apart)", "N3": "1 C at 1.50 Å and 2 P at 1.66 and 1.68 Å", "Cl1, Cl2 and Cl3": "1 P at 2.02 Å"}, "lowest_mixture_of_other_formulas": [{"formula": "NH4Cl", "space_group": "P-43m", "share_of_atoms": 0.42, "formation_energy_eV_per_atom": -0.706, "structure_is_from": "the Materials Project"}, {"formula": "PNCl2", "space_group": "P4_1", "share_of_atoms": 0.16, "formation_energy_eV_per_atom": -0.78, "structure_is_from": "our own calculations"}, {"formula": "PON", "space_group": "I2_12_12_1", "share_of_atoms": 0.15, "formation_energy_eV_per_atom": -1.325, "structure_is_from": "the Materials Project"}, {"formula": "C", "share_of_atoms": 0.15}, {"formula": "PN2H", "space_group": "P2_12_12_1", "share_of_atoms": 0.08, "formation_energy_eV_per_atom": -0.521, "structure_is_from": "the Materials Project"}, {"formula": "P", "share_of_atoms": 0.04}], "energy_above_that_mixture_meV_per_atom": 159}, "measured": ["Measured at 120 K: a = 8.075 Å, b = 8.420 Å, c = 9.289 Å, α = 104.35°, β = 101.58° and γ = 114.83° (Inorganic Chemistry, 2008; COD 4305146). The relaxed volume is 1.9% smaller. In the measured cell, the relaxed fractional coordinates put every atom but H within 0.15 Å of its measured place, and every H within 0.24 Å. A measured place of H is often rough, above all where it was found with X-rays, which hardly see H and put it too near the atom that it is bonded to.", "Measured: volume 13.02 Å³/atom (120 K, diffraction)."], "notes_on_the_results": {"notes": ["DFT reaches this structure both by itself and after a learned potential has taken the relaxation's first steps. No distortion of lower symmetry was looked for, except any that an order of spins or orbitals brings, so the crystal may be unstable against one.", "Through its 1 O and 3 N, P1 shares corners with 3 P (P–N–P 121 to 122°). Through its 2 N and 2 Cl, P2 shares corners with 2 P (P–N–P 119 to 122°). Through its 3 N and 1 Cl, P3 shares corners with 3 P (P–N–P 119 to 122°). That count leaves out C.", "The strongest bonds, judged by their lengths, form separate C₆H₁₂P₆O₂N₈Cl₆ groups, and the shortest contact between those is H–H at 2.22 Å. Between atoms other than H it is C–N at 3.34 Å.", "No moments survive from a start with parallel spins.", "The band gap is indirect, from the zone-boundary point k = (0, 0, 0.5) to a point near k = (0.23, 0.43, −0.24). The least direct gap lies at a point near k = (−0.25, 0.54, 0.26). Here k is in the reciprocal axes of the conventional cell."]}, "run_times": {"relaxation_and_ground_state": ["The learned potential PET-MAD, first guess at the structure, which DFT may not use (40 atoms): 20 s on 4 vCPUs (AMD EPYC).", "r²SCAN+rVV10 single point, 2 runs (40 atoms, spin-polarised): 11 s (18 k-points) and 13 s (3×3×3 k-mesh) on 16 vCPUs (AMD EPYC).", "r²SCAN+rVV10 relaxation, 4 runs (40 atoms): from 15 s (18 k-points, 8 steps) to 32 s (18 k-points, 14 steps) on 16 vCPUs (AMD EPYC), summing to 87 s.", "r²SCAN+rVV10 single point with band energies, 3 runs (40 atoms, 3×3×3 k-mesh): from 8 s (bands at 15 k-points) to 27 s (bands at 107 k-points) on 16 vCPUs (AMD EPYC), summing to 52 s.", "Together these used 45 vCPU-minutes."]}}